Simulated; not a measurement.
{"formula": "Sr5In2N4", "space_group": "Cmce", "property": "relaxed structure and formation energy", "method": {"name": "r²SCAN", "program": "dft", "known_error": "On compounds other than oxides and halides in our tests, it missed measured formation enthalpies by 0.06 eV per atom and volumes by 1.6% on average. Its competing phases and elements may have used any of our builds. Put on one zero, their energies agreed within 0.13 meV per atom in nine of ten, but about one magnetic run in fifty ended in another state."}, "notes": ["A learned potential took the relaxation's first steps, and DFT finished it. No distortion of lower symmetry was looked for, except any that an order of spins or orbitals brings, so the crystal may be unstable against one.", "The states at the Fermi level are averaged over about 0.1 eV.", "A label such as Sr1 counts that element's sites, in the structure's order.", "The formation energy is relative to fcc Sr (ferromagnetic in r²SCAN, unlike the real metal; the moments lower that metal by about 8 meV per Sr atom), tetragonal In and N₂ molecules.", "Our list of phases has no other structure of this formula, so none was compared."], "structure": {"cell": {"a": 5.235, "b": 12.098, "c": 15.496}, "sites": [["Sr", "4a", 0, 0, 0], ["Sr", "8f", 0, 0.1193, 0.3259], ["Sr", "8f", 0, 0.2299, 0.5789], ["In", "8f", 0, 0.0942, 0.8059], ["N", "8f", 0, 0.083, 0.1561], ["N", "8f", 0, 0.1946, 0.9226]], "relaxed_in": "r²SCAN", "before_relaxation": {"source": "a guess, made by putting other elements into another crystal's structure, and relaxing or resizing it with learned potentials", "space_group": "Cmce", "cell": {"a": 5.265, "b": 12.111, "c": 15.489}, "sites": [["Sr", "4a", 0, 0, 0], ["Sr", "8f", 0, 0.1209, 0.3239], ["Sr", "8f", 0, 0.2299, 0.5802], ["In", "8f", 0, 0.093, 0.8061], ["N", "8f", 0, 0.0844, 0.1561], ["N", "8f", 0, 0.1943, 0.9225]]}}, "values": {"formation_energy_eV_per_atom": -0.678, "energy_above_hull_meV_per_atom": 0, "cohesive_energy_eV_per_atom": 3.67, "band_gap_eV": 0.0, "states_at_fermi_level_per_eV_per_atom": 0.17, "unenhanced_sommerfeld_coefficient_mJ_per_K2_per_mol_of_atoms": 0.4, "density_g_per_cm3": 4.9, "volume_Å3_per_atom": 22.31, "magnetic_order": "antiferromagnetic", "kind_of_order_is_decided_in_this_method": false, "net_moment_μB_per_formula_unit": 0.0, "dimensions_of_bonding": 3, "is_polar": false, "nearest_neighbours_Å": {"In–N": 2.18, "Sr–N": 2.56}, "neighbours": {"Sr1": "4 N (2 at 2.62 and 2 at 2.64 Å) [SrN₄ square, angles 86 to 94°]", "Sr2": "4 N (3 at 2.67 and 1 at 2.71 Å) [SrN₄, with angles of 94, 95, 133 and 158°]", "Sr3": "4 N (1 at 2.56, 1 at 2.59 and 2 at 2.65 Å) [SrN₄, with angles of 93, 97, 98 and 161°]", "In": "2 N at 2.18 and 2.22 Å (109° apart) and 2 In at 3.14 Å", "N1": "1 In at 2.22 Å and 5 Sr (1 at 2.56, 1 at 2.62 and 3 at 2.67 Å)", "N2": "1 In at 2.18 Å and 5 Sr at 2.59 to 2.71 Å"}, "shortest_distances_of_other_pairs_Å": {"Sr–In": 3.22, "Sr–Sr": 3.49}, "lowest_mixture_of_other_formulas": [{"formula": "SrN", "space_group": "C2/m", "share_of_atoms": 0.727, "formation_energy_eV_per_atom": -0.679, "structure_is_from": "the Materials Project"}, {"formula": "SrIn2", "space_group": "P6_3/mmc", "share_of_atoms": 0.273, "formation_energy_eV_per_atom": -0.621, "structure_is_from": "the Materials Project"}], "energy_above_that_mixture_meV_per_atom": -14}, "notes_on_the_results": {"notes": ["The hull is built from a list of measured and predicted phases of these elements, in the same method. Most of those were relaxed by a learned potential and then loosely by DFT, which in a few left the potential's cell as it was. Unlike the crystal, the competing phases and elements weren't searched for opposed orders of spins that no one atom holds, which could lower some of them.", "The relaxed crystal is itself among the listed phases, one built by analogy with a form of Ca₅Ga₂N₄.", "The magnetic order is undecided, since the lowest states are too close to rank with confidence. Each spin is spread over several atoms or lies between them. The spin density's absolute value adds up to 0.58 μB per formula unit, and the moments within atomic spheres, without their signs, to 0.10. The state that counts as parallel spins has a net moment of 0.59 μB per formula unit. DFT often gives a metal weak moments that the real one lacks, so this one's may not be real.", "Another opposed order of its spins, which wasn't relaxed, may lie as low, and would have somewhat different moments and bands."]}, "run_times": {"relaxation_and_ground_state": ["The learned potential PET-MAD, first guess at the structure, which DFT may not use (22 atoms): 17 s on 4 vCPUs (Intel Xeon).", "r²SCAN single point, 22 runs: from 23 s (22 atoms, 80 k-points, light settings) to 8.6 min (44 atoms, 96 k-points, spin-polarised) on 4 vCPUs, summing to 70 min.", "r²SCAN single point, 7 runs: from 14 s (22 atoms, 80 k-points, spin-polarised, light settings) to 6.1 min (44 atoms, 240 k-points, spin-polarised) on 16 vCPUs, summing to 12 min.", "r²SCAN relaxation, 2 runs (22 atoms, 96 k-points): 17 s (4 steps) and 30 s (spin-polarised, 5 steps) on 16 vCPUs (AMD EPYC).", "r²SCAN single point with band energies (44 atoms, 96 k-points, bands at 77 k-points, spin-polarised): 2.7 min on 16 vCPUs (Intel Xeon).", "Together these used 8.9 vCPU-hours."]}}